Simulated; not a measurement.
{"material": "amorphous Fe₇₂B₂₃Al₅", "nominal_atomic_percent": {"Al": 5.0, "B": 23.0, "Fe": 72.0}, "how_its_cells_were_made": "The learned potential PET-OMat-S 1.0 cooled 4 melts of about 100 atoms (starting temperature 2300 to 2600 K) at 64 to 73 K/ps, with its pressure corrected to DFT's, to 45% of their starting temperature, and then to 300 K in a few ps. VASP, in r²SCAN at one k-point, with collinear spin from a ferromagnetic start, then relaxed each glass's atoms and volume at 0 K. So fast a quench leaves more disorder than a real glass has, and the composition may really crystallise or unmix.", "cell": "Number 3 of 4. One cell's values scatter about the glass's.", "atoms_in_the_cell": {"Al": 5, "B": 23, "Fe": 72}, "structure": {"method": "A learned potential's quench, relaxed in r²SCAN by VASP.", "cubic_cell_side_angstrom": 10.135, "positions_angstrom": {"Al": [[4.91, 0.78, 3.28], [3.53, 6.16, 4.13], [6.72, 9.67, 9.57], [5.96, 4.64, 8.35], [0.93, 5.24, 3.97]], "B": [[4.27, 4.16, 6.74], [10.03, 6.82, 4.92], [3.91, 8.99, 1.44], [10.11, 3.89, 9.51], [2.07, 1.11, 6.02], [2.37, 8.25, 1.99], [1.93, 6.24, 9.8], [9.74, 1.7, 3.77], [10.06, 9.56, 6.32], [9.32, 2.96, 6.34], [8.59, 2.18, 2.59], [6.97, 7.85, 8.02], [3.8, 5.83, 6.38], [9.1, 5.08, 2.78], [0.64, 3.04, 0.78], [3.0, 1.56, 9.5], [0.15, 9.77, 0.31], [6.75, 4.1, 4.26], [3.84, 4.5, 1.27], [2.87, 7.64, 0.39], [6.26, 1.35, 5.75], [3.89, 9.02, 7.48], [7.7, 8.17, 3.19]], "Fe": [[6.08, 8.91, 1.86], [4.6, 6.92, 1.73], [0.83, 2.69, 5.2], [4.63, 0.77, 0.75], [5.88, 7.24, 3.82], [8.84, 3.55, 4.3], [2.04, 4.21, 10.1], [5.04, 2.84, 2.04], [4.47, 8.61, 9.54], [4.2, 3.24, 9.62], [4.66, 0.73, 8.53], [0.8, 0.24, 4.51], [0.22, 5.84, 8.6], [6.91, 2.02, 3.88], [9.09, 8.61, 4.8], [0.39, 9.17, 8.5], [2.54, 0.18, 2.63], [6.5, 9.56, 4.63], [4.21, 7.87, 5.76], [2.63, 4.21, 5.53], [7.01, 7.59, 5.92], [2.81, 5.16, 7.99], [4.9, 3.02, 4.86], [8.32, 9.27, 7.32], [0.72, 7.75, 0.43], [2.42, 0.25, 7.97], [8.56, 3.27, 8.25], [0.79, 3.67, 7.6], [7.27, 1.23, 7.63], [5.36, 2.56, 7.24], [2.26, 9.86, 0.25], [9.63, 7.08, 2.8], [5.39, 4.99, 3.07], [2.55, 2.26, 1.35], [8.47, 0.05, 3.17], [0.49, 9.12, 2.37], [0.08, 1.16, 1.66], [5.06, 6.98, 7.76], [8.69, 7.59, 9.32], [8.1, 5.03, 9.85], [1.77, 6.41, 6.12], [1.96, 9.02, 6.13], [2.39, 7.7, 8.32], [8.78, 2.82, 0.56], [7.82, 5.97, 7.51], [8.0, 5.91, 4.42], [7.27, 3.44, 6.12], [2.89, 2.54, 7.42], [2.83, 1.91, 4.2], [0.46, 3.32, 2.69], [5.88, 9.42, 7.11], [4.0, 5.93, 9.83], [8.57, 1.13, 5.5], [6.39, 6.95, 9.83], [8.84, 0.73, 9.42], [2.24, 6.08, 1.83], [6.52, 2.43, 9.72], [5.87, 4.74, 0.71], [0.9, 1.72, 9.4], [7.48, 6.44, 1.84], [0.01, 5.34, 1.02], [9.63, 5.04, 6.16], [3.96, 8.66, 3.56], [7.5, 3.94, 2.25], [5.71, 5.38, 5.67], [8.46, 8.91, 1.17], [2.87, 3.99, 3.05], [1.63, 7.8, 4.01], [4.15, 0.43, 5.8], [0.25, 1.24, 7.14], [9.92, 7.49, 6.83], [7.08, 1.13, 1.52]]}}, "density": {"method": "The volume that VASP's r²SCAN gave after the learned potential's quench.", "known_error": "Against 31 measured amorphous metals it was 3% high on average, and its root-mean-square error in a change was 9%.", "g_per_cm3": 7.02}}